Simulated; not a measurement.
{"formula": "Sr3In2O5Br2", "space_group": "I4/mmm", "property": "electric field gradients and quadrupole couplings", "method": {"name": "r²SCAN+rVV10", "program": "dft", "known_error": "In our tests on 74 crystals, 83 quadrupole couplings of various elements lay typically 10% from the measured ones, and within 25% four times in five, though small ones can be far off."}, "notes": ["The gradients are for atoms at rest. Vzz is the tensor's principal value of largest size. A coupling is the size of eQVzz/h, for the isotope's tabulated quadrupole moment Q (Stone, IAEA, INDC(NDS)-0833, 2021). A site's number counts its element's sites in the structure's order.", "Spin–orbit coupling is left out, which can move the gradients at and beside In. In our tests it moved some heavy elements' by next to nothing, and Bi's in Bi₂Se₃ by over half.", "The remaining notes are on the crystal's structure and ground state.", "The gap of an oxide of Zn, Cd, In or tetravalent Sn in r²SCAN+rVV10 is often half the real one."], "caution": "The crystal's structure or ground state is in some doubt; see the notes after the results.", "structure": {"cell": {"a": 4.171, "c": 25.04}, "sites": [["Sr", "2a", 0, 0, 0], ["Sr", "4e", 0, 0, 0.1529], ["In", "4e", 0, 0, 0.4178], ["O", "2b", 0, 0, 0.5], ["O", "8g", 0, 0.5, 0.093], ["Br", "4e", 0, 0, 0.2952]], "relaxed_in": "r²SCAN+rVV10", "starting_structure": "a calculated one from the Alexandria database"}, "values": {"sites": {"Sr1": {"Vzz_1e21_V_per_m2": 2.09, "asymmetry": 0.0, "isotope": "87Sr", "quadrupole_coupling_size_MHz": 15.4, "highest_NQR_line_MHz": 2.57}, "Sr2": {"Vzz_1e21_V_per_m2": 1.45, "asymmetry": 0.0, "isotope": "87Sr", "quadrupole_coupling_size_MHz": 10.7, "highest_NQR_line_MHz": 1.78}, "In": {"Vzz_1e21_V_per_m2": 9.16, "asymmetry": 0.0, "isotope": "115In", "quadrupole_coupling_size_MHz": 171, "highest_NQR_line_MHz": 28.5}, "O1": {"Vzz_1e21_V_per_m2": 5.07, "asymmetry": 0.0, "isotope": "17O", "quadrupole_coupling_size_MHz": 3.14, "highest_NQR_line_MHz": 0.941}, "O2": {"Vzz_1e21_V_per_m2": 6.73, "asymmetry": 0.27, "isotope": "17O", "quadrupole_coupling_size_MHz": 4.16, "highest_NQR_line_MHz": 1.23}, "Br": {"Vzz_1e21_V_per_m2": 3.83, "asymmetry": 0.0, "Vzz_axis": "along c (towards a neighbouring In)", "isotope": "79Br", "quadrupole_coupling_size_MHz": 28.6, "highest_NQR_line_MHz": 14.3}}}, "ground_state": {"method": "r²SCAN+rVV10", "program": "dft", "energy_above_hull_meV_per_atom": 49, "magnetic_order": "none"}, "notes_on_the_results": {"notes": ["By Löwdin's projections, Br's p orbital along the axis of Vzz holds 1.77 electrons, and the two across it 1.80 each on average. These counts move charge from anions to cations, so they compare only between sites with like neighbours, and to about 0.03 electron. In our tests an imbalance of under 0.2 electron followed the gradient poorly.", "The remaining notes are on the crystal's structure and ground state.", "The crystal's strongest bonds, judged by their lengths, formed layers before its relaxation, and now form a three-dimensional network."]}, "run_times": {"this_property": ["r²SCAN+rVV10 single point with electric field gradients (12 atoms, 243 k-points): 19 s on 4 vCPUs (Intel Xeon).", "r²SCAN+rVV10 single point (12 atoms, 243 k-points): 23 s on 4 vCPUs (Intel Xeon).", "Together these used 2.8 vCPU-minutes."]}}